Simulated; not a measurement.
{"material": "amorphous SiO₂/largely crystalline HfO₂ with an oxide layer of 75% Ta and 25% Pm", "family": "dipole layers between amorphous silica and largely crystalline hafnia", "design": {"dopant": "Pm", "codopant": "Ta", "share": 75}, "added_cations_1e14_per_cm2": {"Pm": 1.81, "Ta": 5.44}, "method": "Learned potentials made this structure. NEP89 quenched the two films, and PET-MAD relaxed them, and then, with every mass set to 25 u, melted the middle of the stack at 5000 K, held it at 3200 K for 4.5 ps, cooled it to 1400 K in 9 ps and then to 100 K, and relaxed it. r²SCAN in our DFT code at 500 eV (PAW, Γ point, dipole correction) then relaxed it for up to 12 steps, towards 0.12 eV/Å. Atoms tagged 0 stayed where the potentials put them, and those tagged 2 moved as one body. The undoped stacks' and crystalline oxides' values were calculated beforehand in our DFT code, with the same PAW files. A threshold shift is the vacuum step of a blank, which is the same stack with a layer of HfO₂, less this stack's. The learned potential is poor for open 4f shells, so it melted La in place of Pm, and only the DFT relaxation tells the two apart. There Pm is trivalent, with its 4f electrons held in the core, so their levels are left out of the gap.", "check_against_measurements": "This method missed its check: for six elements, differences between mean shifts were 0.32 V off, where 0.25 was allowed and predicting no change gives 0.44. That supports a large change's direction, and not its size. The other quantities are unchecked. No measured shift was compared for Pm.", "limits": "There is no silicon channel, gate metal or fixed charge, and the layer was put at the interface by hand. The potentials have no explicit long-range electrostatics. PET-MAD's energies favour large dipoles more than r²SCAN's do, so it probably exaggerates differences between layers. The slab's free faces can set its gap. The melt's height is fixed by an assumed volume for each oxide, which the added thickness mostly repeats.", "note": "This is one small glass. Its step scatters from glass to glass by 0.6 to 1.2 V, depending on the layer, so only the mean of many is a prediction. A state's shares are as our DFT code divides it among the atoms, and another division would give other shares.", "caution": "Some of these results are doubtful; see the notes after them.", "zero_of_the_shifts": "The blank only adds HfO₂ to HfO₂, which should shift nothing, yet its vacuum step lies 0.26 ± 0.05 V from that of the stack with no layer, for an unknown cause. So the zero of these shifts is unsure by about that much, and those from the blank were mostly more negative than the measured ones. This layer's mean shift is negative from the blank and positive from the stack with no layer, so the calculation doesn't show which way it moves a threshold.", "threshold_shift_of_all_cells_V": {"mean": -0.23, "standard_error": 0.068, "cells": 128, "mean_from_the_stack_with_no_layer": 0.035}, "r2SCAN": {"vacuum_step_hafnia_less_silica_eV": -0.703, "slab_gap_eV": 3.603, "highest_filled_state_shares": {"O": 0.95, "Si": 0.0, "Hf": 0.05, "Ta": 0.0, "Pm": 0.0}, "lowest_empty_state_shares": {"O": 0.39, "Si": 0.0, "Hf": 0.09, "Ta": 0.5, "Pm": 0.01}, "threshold_shift_V": -1.127, "largest_force_left_eV_per_angstrom": 0.06, "dopants": {"Pm": {"effective_coordination_number": 5.68, "oxygen_bond_angstrom": 2.383, "share_of_its_oxygens_on_Si": 0.25, "share_of_its_oxygens_on_Hf": 0.67}, "Ta": {"effective_coordination_number": 5.2, "oxygen_bond_angstrom": 1.955, "share_of_its_oxygens_on_Si": 0.22, "share_of_its_oxygens_on_Hf": 0.67}}, "Si_O_Si_bridges": 44, "oxygens_on_one_Si": 8, "O_O_bonds": 0}, "structure_from_the_learned_potentials": {"cell_angstrom": [10.5, 10.5, 30.0], "elements": "O O Si O O Si O O O O Si Si O Si O O Si Si Si O Si O O O Si Si O O O O Si Si O O O O Si O O O O O Si O Si Si O Si O O O O Si O O O O O O O O Si O Si Si Si O O Si O O O O O Hf O O O O O O Hf Hf Hf Hf O Hf Hf O O O O O O O Hf O Hf O O O O O O Hf O Hf Hf O O Hf O Hf O O O O O Hf Hf Hf O O Hf O O O Hf O O O Hf Hf O O Hf O O O O Hf Hf O O O O O O O Ta Ta Pm Ta Ta O O O Ta Ta O Pm O O O O O O O O O", "tags": "10011100110111100111001010010100011010000001010000110001011001111111010121122121211112211111222221211221122211222122111111112222111221221211222211111111111111111111111111", "positions_angstrom": [[0.183, 5.881, 11.18], [4.109, 6.675, 7.533], [1.584, 4.051, 8.056], [7.486, 9.956, 12.53], [8.297, 6.463, 10.179], [1.361, 4.766, 11.109], [2.352, 7.379, 5.78], [8.678, 5.124, 7.674], [3.308, 1.468, 10.404], [8.418, 3.861, 9.656], [1.629, 8.667, 6.501], [9.682, 7.116, 10.845], [9.729, 9.845, 13.808], [1.316, 9.197, 9.486], [2.854, 9.424, 10.083], [1.655, 8.47, 8.127], [7.398, 9.168, 8.589], [0.34, 9.578, 14.96], [7.175, 0.402, 11.245], [3.713, 0.102, 12.804], [3.836, 0.393, 6.358], [2.869, 3.189, 7.588], [2.041, 0.182, 18.506], [0.127, 3.354, 7.892], [2.545, 3.627, 12.771], [7.943, 5.652, 6.309], [7.91, 9.407, 5.489], [0.089, 8.338, 10.161], [6.96, 10.434, 7.669], [1.83, 9.962, 14.465], [5.672, 6.67, 7.953], [6.789, 10.482, 6.048], [5.194, 10.15, 5.808], [1.28, 0.316, 9.024], [10.03, 6.41, 17.276], [5.534, 3.272, 6.715], [8.545, 8.939, 13.174], [0.074, 8.82, 6.013], [6.182, 8.06, 8.649], [6.534, 6.389, 6.622], [7.602, 4.289, 5.437], [2.514, 9.981, 6.106], [3.943, 3.288, 6.359], [4.196, 8.754, 14.716], [9.007, 8.393, 6.215], [3.447, 10.168, 14.339], [3.984, 0.674, 7.964], [2.973, 6.073, 6.527], [8.116, 2.613, 7.34], [3.692, 1.853, 5.604], [1.142, 3.338, 11.906], [1.752, 4.458, 9.6], [9.042, 3.619, 8.188], [3.614, 4.779, 5.705], [7.008, 1.477, 5.404], [3.842, 2.692, 12.508], [8.846, 6.849, 5.662], [2.671, 5.134, 12.057], [7.713, 7.968, 14.195], [8.65, 8.45, 7.814], [5.913, 5.393, 8.921], [2.95, 0.406, 9.264], [7.956, 1.834, 11.354], [7.501, 3.162, 12.225], [4.153, 1.269, 11.776], [7.324, 5.098, 9.954], [9.215, 7.788, 12.239], [6.819, 4.406, 11.363], [7.038, 2.917, 6.174], [7.641, 9.896, 10.026], [1.665, 5.462, 7.278], [6.493, 2.502, 13.375], [0.467, 5.969, 24.59], [6.456, 4.898, 18.586], [7.941, 4.213, 20.344], [8.107, 7.71, 22.581], [5.387, 0.715, 22.776], [7.057, 7.082, 16.724], [8.152, 2.458, 24.535], [3.786, 0.036, 20.177], [0.462, 2.469, 24.595], [5.394, 6.442, 19.477], [2.197, 7.366, 20.644], [0.159, 5.426, 18.958], [3.503, 7.226, 16.187], [0.46, 9.472, 24.596], [6.859, 4.21, 24.162], [8.209, 7.682, 20.447], [6.942, 9.826, 16.077], [9.277, 4.008, 18.824], [8.866, 8.633, 18.483], [4.338, 6.124, 17.695], [8.107, 4.207, 22.577], [8.151, 9.455, 24.541], [5.386, 4.215, 22.772], [1.609, 7.72, 24.167], [0.137, 0.717, 22.779], [5.236, 1.52, 19.791], [2.857, 7.726, 22.58], [4.159, 2.872, 18.586], [2.326, 8.568, 17.207], [8.107, 0.706, 22.583], [5.386, 7.718, 22.774], [1.488, 5.453, 20.571], [7.16, 9.694, 18.089], [0.134, 7.719, 22.78], [4.271, 2.465, 23.062], [6.858, 7.71, 24.165], [6.59, 10.476, 19.949], [9.387, 6.016, 20.642], [1.607, 0.72, 24.17], [8.156, 5.954, 24.536], [9.522, 2.464, 23.064], [4.273, 2.693, 21.052], [5.71, 2.463, 24.59], [2.903, 9.471, 24.54], [4.909, 8.648, 17.181], [1.702, 2.442, 20.538], [5.872, 5.048, 16.677], [0.12, 8.334, 17.5], [2.875, 3.948, 20.203], [0.025, 10.197, 16.432], [6.915, 2.518, 20.192], [8.465, 0.872, 20.398], [2.858, 4.218, 22.576], [2.908, 5.97, 24.531], [2.905, 2.473, 24.538], [9.524, 5.964, 23.064], [3.748, 8.042, 19.544], [9.025, 9.428, 21.031], [6.556, 8.058, 19.344], [9.52, 9.466, 23.067], [6.856, 0.71, 24.167], [7.645, 4.714, 15.626], [5.714, 5.963, 24.586], [4.275, 5.966, 23.058], [1.816, 4.419, 18.243], [0.136, 4.214, 22.778], [6.878, 6.002, 20.813], [1.52, 9.256, 21.053], [1.612, 4.217, 24.165], [4.27, 9.467, 23.065], [5.709, 9.463, 24.593], [2.857, 0.724, 22.583], [9.251, 2.612, 21.042], [4.019, 0.834, 15.324], [5.615, 0.826, 11.222], [0.837, 7.474, 19.166], [2.019, 6.006, 15.733], [4.222, 2.152, 16.736], [3.632, 9.566, 18.362], [9.64, 5.861, 15.065], [1.703, 0.512, 20.425], [7.556, 2.916, 14.949], [5.148, 6.474, 15.229], [8.572, 3.753, 13.324], [2.29, 2.253, 16.696], [6.288, 8.169, 15.494], [1.961, 4.129, 16.168], [3.986, 5.844, 20.826], [10.258, 1.831, 17.527], [4.931, 0.574, 17.884], [10.448, 0.665, 19.722], [6.112, 2.766, 16.29], [2.186, 3.646, 14.316], [0.168, 8.002, 15.358], [8.823, 1.838, 15.584], [4.064, 4.029, 16.164], [8.28, 0.834, 18.301], [0.105, 3.967, 16.083]]}, "structure_after_r2SCAN": {"cell_angstrom": [10.5, 10.5, 30.0], "elements": "O O Si O O Si O O O O Si Si O Si O O Si Si Si O Si O O O Si Si O O O O Si Si O O O O Si O O O O O Si O Si Si O Si O O O O Si O O O O O O O O Si O Si Si Si O O Si O O O O O Hf O O O O O O Hf Hf Hf Hf O Hf Hf O O O O O O O Hf O Hf O O O O O O Hf O Hf Hf O O Hf O Hf O O O O O Hf Hf Hf O O Hf O O O Hf O O O Hf Hf O O Hf O O O O Hf Hf O O O O O O O Ta Ta Pm Ta Ta O O O Ta Ta O Pm O O O O O O O O O", "tags": "10011100110111100111001010010100011010000001010000110001011001111111010121122121211112211111222221211221122211222122111111112222111221221211222211111111111111111111111111", "positions_angstrom": [[0.173, 5.888, 11.147], [4.109, 6.675, 7.533], [1.584, 4.051, 8.056], [7.506, 9.981, 12.54], [8.28, 6.468, 10.203], [1.361, 4.787, 11.106], [2.352, 7.379, 5.78], [8.678, 5.124, 7.674], [3.325, 1.465, 10.437], [8.417, 3.873, 9.651], [1.629, 8.667, 6.501], [9.68, 7.131, 10.848], [9.758, 9.904, 13.825], [1.344, 9.195, 9.496], [2.894, 9.403, 10.073], [1.655, 8.47, 8.127], [7.398, 9.168, 8.589], [0.349, 9.691, 15.012], [7.163, 0.398, 11.246], [3.747, 0.18, 12.894], [3.836, 0.393, 6.358], [2.869, 3.189, 7.588], [2.248, 0.442, 18.504], [0.127, 3.354, 7.892], [2.545, 3.715, 12.802], [7.943, 5.652, 6.309], [7.91, 9.407, 5.489], [0.113, 8.346, 10.163], [6.96, 10.434, 7.669], [1.855, 9.922, 14.472], [5.672, 6.67, 7.953], [6.789, 10.482, 6.048], [5.194, 10.15, 5.808], [1.312, 0.316, 9.049], [10.024, 6.68, 17.508], [5.534, 3.272, 6.715], [8.587, 8.984, 13.183], [0.074, 8.82, 6.013], [6.182, 8.06, 8.649], [6.534, 6.389, 6.622], [7.602, 4.289, 5.437], [2.514, 9.981, 6.106], [3.943, 3.288, 6.359], [4.29, 8.847, 14.774], [9.007, 8.393, 6.215], [3.459, 10.222, 14.415], [3.984, 0.674, 7.964], [2.973, 6.073, 6.527], [8.116, 2.613, 7.34], [3.692, 1.853, 5.604], [1.152, 3.381, 11.941], [1.748, 4.442, 9.601], [9.042, 3.619, 8.188], [3.614, 4.779, 5.705], [7.008, 1.477, 5.404], [3.816, 2.745, 12.534], [8.846, 6.849, 5.662], [2.679, 5.184, 12.02], [7.777, 8.021, 14.232], [8.65, 8.45, 7.814], [5.913, 5.393, 8.921], [2.979, 0.403, 9.296], [7.931, 1.834, 11.314], [7.438, 3.136, 12.209], [4.165, 1.315, 11.826], [7.312, 5.098, 9.965], [9.229, 7.852, 12.218], [6.766, 4.378, 11.337], [7.038, 2.917, 6.174], [7.631, 9.888, 10.027], [1.665, 5.462, 7.278], [6.426, 2.456, 13.343], [0.568, 6.21, 24.634], [6.477, 5.032, 18.629], [8.019, 4.414, 20.395], [8.208, 7.951, 22.625], [5.488, 0.956, 22.82], [7.266, 7.126, 16.683], [8.253, 2.699, 24.58], [3.897, 0.234, 20.236], [0.563, 2.71, 24.639], [5.49, 6.646, 19.509], [2.305, 7.587, 20.704], [0.243, 5.632, 19.076], [3.567, 7.378, 16.26], [0.561, 9.712, 24.641], [6.96, 4.45, 24.207], [8.292, 7.927, 20.493], [7.083, 9.904, 16.108], [9.352, 4.222, 18.873], [8.943, 8.926, 18.544], [4.377, 6.271, 17.768], [8.208, 4.448, 22.622], [8.253, 9.696, 24.586], [5.488, 4.455, 22.817], [1.71, 7.961, 24.212], [0.238, 0.958, 22.823], [5.338, 1.715, 19.862], [2.958, 7.967, 22.625], [4.129, 2.964, 18.647], [2.448, 8.778, 17.265], [8.208, 0.947, 22.627], [5.488, 7.958, 22.819], [1.584, 5.679, 20.663], [7.217, 9.961, 18.135], [0.236, 7.96, 22.825], [4.372, 2.706, 23.106], [6.959, 7.951, 24.21], [6.711, 10.685, 20.037], [9.48, 6.269, 20.709], [1.708, 0.96, 24.215], [8.258, 6.195, 24.58], [9.624, 2.705, 23.109], [4.394, 2.941, 21.09], [5.812, 2.704, 24.634], [3.004, 9.712, 24.585], [5.053, 8.765, 17.228], [1.786, 2.653, 20.661], [5.812, 5.075, 16.739], [0.201, 8.599, 17.621], [2.944, 4.15, 20.278], [0.122, 10.432, 16.449], [7.014, 2.723, 20.248], [8.606, 1.094, 20.429], [2.959, 4.458, 22.621], [3.009, 6.21, 24.575], [3.006, 2.713, 24.583], [9.626, 6.204, 23.108], [3.864, 8.248, 19.609], [9.154, 9.664, 21.071], [6.653, 8.268, 19.354], [9.622, 9.707, 23.112], [6.957, 0.95, 24.212], [7.518, 4.75, 15.595], [5.815, 6.204, 24.631], [4.376, 6.207, 23.103], [1.84, 4.617, 18.289], [0.238, 4.455, 22.823], [6.974, 6.222, 20.826], [1.614, 9.511, 21.072], [1.713, 4.458, 24.21], [4.371, 9.708, 23.11], [5.81, 9.703, 24.638], [2.959, 0.964, 22.628], [9.36, 2.837, 21.079], [3.904, 0.872, 15.473], [5.6, 0.809, 11.235], [0.977, 7.704, 19.226], [2.054, 6.215, 15.835], [4.102, 2.272, 16.82], [3.769, 9.737, 18.404], [9.299, 6.174, 15.508], [1.822, 0.742, 20.408], [7.474, 2.964, 14.92], [5.208, 6.567, 15.34], [8.486, 3.726, 13.309], [2.17, 2.454, 16.73], [6.363, 8.265, 15.567], [1.882, 4.349, 16.189], [4.084, 6.063, 20.869], [10.217, 2.054, 17.454], [5.083, 0.729, 17.936], [10.575, 0.907, 19.626], [5.989, 2.843, 16.257], [2.19, 3.844, 14.346], [0.096, 8.163, 15.526], [8.775, 1.974, 15.632], [3.984, 4.145, 16.265], [8.321, 1.102, 18.329], [0.022, 4.228, 16.145]]}, "notes_on_the_results": {"known_limit": "Where our DFT code holds a lanthanide's 4f shell in the core, it uses pslibrary's PAW files with an added f projector. That projector was set by agreement with VASP, so a repeat in VASP isn't wholly independent. "}, "run_times": ["melt and quench of 2 cells with the learned potential PET-MAD, 64 runs (170 atoms): 2,063 to 6,745 s each on 4 vCPUs (AMD EPYC, Intel Xeon).", "r²SCAN relaxation in our DFT code, 128 runs (170 atoms): 132 to 729 s each on 16 vCPUs (AMD EPYC, Intel Xeon).", "HSE06 single point in our DFT code, 4 runs (170 atoms): 686 to 1,830 s each on 16 vCPUs (AMD EPYC, Intel Xeon)."]}